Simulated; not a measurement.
{"series": "Pd through monolayer h-BN with no defect, under biaxial tension", "what_changes": "the strain", "about": "These values are gathered from the members' own records, and the series may have further members that aren't given here. A pair of members is compared in the methods that have both. The methods disagree on it if two put it in opposite orders, each by more than any stated margin, and it's otherwise too close to tell if one is within that margin. Signs are counted likewise. A percentage is null where the mean size is within the margin. Agreement between methods doesn't show that they're right.", "quantities": [{"quantity": "the barrier for one neutral atom to pass through, from where it lands on the upper face (0 where it falls into the opening; a low one can hide a deep trap, as it leaves out the energy to get away), in eV", "methods_and_checks": ["Plane-wave PAW DFT in our DFT code, on a neutral, free-standing sheet. r²SCAN+rVV10 (in TaS₂ and NbS₂, rev-vdW-DF2) relaxed the minima and paths, which the learned potential PET-MAD-S 1.6 proposed, and the other functionals are single points at its structures. The barriers are unchecked, as we found no measured one for a metal's passage through a known opening. Against related measurements, mostly on supported sheets or bulk crystals, r²SCAN+rVV10 missed two of our marks. Taking a top under the free atom's energy plus 0.3 eV as passable, it gave 4 of 5 reported outcomes (3 of them inferred with DFT's help), but not the only one that was blocked, Au at bilayer silica. For K on graphene it gave a binding 46% (0.46 eV) stronger, and a height just over 7% lower, than those on graphite, against marks of 25% and 7%. It met our marks on 6 bond lengths in graphene's holes (1.2% off on average; 4 are EXAFS fits of N-doped carbon powders) and on adatoms' sites and magnetism (5 of 6 right, but not Co's site). The search can miss a lower path or minimum. A second one, with other random starts and twice the effort, moved 5 of 58 random cases' barriers by over 0.1 eV: one down by 0.4 eV (53%), and four up by 8 to 14%. Another learned potential led DFT to a barrier over 0.1 eV lower in 2 of 27 (by 4 to 5%), and to such a deeper minimum in 1 of 28 (by 7% of its binding). Cells about twice as large moved 10 barriers by 0.05 eV on average (1.5% of their mean, but 45% of the smallest), and their binding energies by up to 7%, though the cases that depend most on the k-mesh weren't among them. In 4 cases VASP, on the same structures, differed by up to 0.02 eV in the barrier (at most 8%) and up to 0.13 eV in the binding energy (29% of that one)."], "members": [{"member": "0%", "r²SCAN+rVV10": 6.98, "HSE06+rVV10": 7.57, "rev-vdW-DF2": 6.71, "RPBE": 6.47}, {"member": "2%", "r²SCAN+rVV10": 6.86, "HSE06+rVV10": 7.3, "rev-vdW-DF2": 6.8, "RPBE": 6.87}, {"member": "4%", "r²SCAN+rVV10": 5.9, "HSE06+rVV10": 6.23, "rev-vdW-DF2": 6.01, "RPBE": 6.28}, {"member": "6%", "r²SCAN+rVV10": 3.96, "HSE06+rVV10": 4.02, "rev-vdW-DF2": 4.28, "RPBE": 4.88}], "agreement": {"margin": 0.1, "all methods": {"on_each_member's_sign": {"agree": 4, "disagree": 0}, "on_each_pair's_order": {"agree": 5, "disagree": 1}}, "HSE06+rVV10 against r²SCAN+rVV10": {"on_each_member's_sign": {"agree": 4, "disagree": 0}, "on_each_pair's_order": {"agree": 6, "disagree": 0}, "mean_difference": 0.355, "mean_absolute_difference_as_percent_of_the_mean_size": 6.0, "mean_absolute_difference_in_changes_between_members_as_percent_of_their_mean_size": 17.0}, "rev-vdW-DF2 against r²SCAN+rVV10": {"on_each_member's_sign": {"agree": 4, "disagree": 0}, "on_each_pair's_order": {"agree": 5, "disagree": 0, "too_close_to_tell": 1}, "mean_difference": 0.025, "mean_absolute_difference_as_percent_of_the_mean_size": 3.2, "mean_absolute_difference_in_changes_between_members_as_percent_of_their_mean_size": 19.4}, "RPBE against r²SCAN+rVV10": {"on_each_member's_sign": {"agree": 4, "disagree": 0}, "on_each_pair's_order": {"agree": 5, "disagree": 1}, "mean_difference": 0.2, "mean_absolute_difference_as_percent_of_the_mean_size": 7.7, "mean_absolute_difference_in_changes_between_members_as_percent_of_their_mean_size": 46.5}}}, {"quantity": "the atom's binding energy in the deepest minimum that was found at the opening with the sheet's atoms in their places, from the free atom (positive where it binds), in eV", "methods_and_checks": ["Plane-wave PAW DFT in our DFT code, on a neutral, free-standing sheet. r²SCAN+rVV10 (in TaS₂ and NbS₂, rev-vdW-DF2) relaxed the minima and paths, which the learned potential PET-MAD-S 1.6 proposed, and the other functionals are single points at its structures. The barriers are unchecked, as we found no measured one for a metal's passage through a known opening. Against related measurements, mostly on supported sheets or bulk crystals, r²SCAN+rVV10 missed two of our marks. Taking a top under the free atom's energy plus 0.3 eV as passable, it gave 4 of 5 reported outcomes (3 of them inferred with DFT's help), but not the only one that was blocked, Au at bilayer silica. For K on graphene it gave a binding 46% (0.46 eV) stronger, and a height just over 7% lower, than those on graphite, against marks of 25% and 7%. It met our marks on 6 bond lengths in graphene's holes (1.2% off on average; 4 are EXAFS fits of N-doped carbon powders) and on adatoms' sites and magnetism (5 of 6 right, but not Co's site). The search can miss a lower path or minimum. A second one, with other random starts and twice the effort, moved 5 of 58 random cases' barriers by over 0.1 eV: one down by 0.4 eV (53%), and four up by 8 to 14%. Another learned potential led DFT to a barrier over 0.1 eV lower in 2 of 27 (by 4 to 5%), and to such a deeper minimum in 1 of 28 (by 7% of its binding). Cells about twice as large moved 10 barriers by 0.05 eV on average (1.5% of their mean, but 45% of the smallest), and their binding energies by up to 7%, though the cases that depend most on the k-mesh weren't among them. In 4 cases VASP, on the same structures, differed by up to 0.02 eV in the barrier (at most 8%) and up to 0.13 eV in the binding energy (29% of that one)."], "members": [{"member": "0%", "r²SCAN+rVV10": 1.29, "HSE06+rVV10": 0.99, "rev-vdW-DF2": 1.11, "RPBE": 0.48}, {"member": "2%", "r²SCAN+rVV10": 1.39, "HSE06+rVV10": 1.08, "rev-vdW-DF2": 1.2, "RPBE": 0.57}, {"member": "4%", "r²SCAN+rVV10": 1.5, "HSE06+rVV10": 1.17, "rev-vdW-DF2": 1.31, "RPBE": 0.67}, {"member": "6%", "r²SCAN+rVV10": 1.62, "HSE06+rVV10": 1.28, "rev-vdW-DF2": 1.42, "RPBE": 0.79}], "agreement": {"margin": 0.1, "all methods": {"on_each_member's_sign": {"agree": 4, "disagree": 0}, "on_each_pair's_order": {"agree": 4, "disagree": 0, "too_close_to_tell": 2}}, "HSE06+rVV10 against r²SCAN+rVV10": {"on_each_member's_sign": {"agree": 4, "disagree": 0}, "on_each_pair's_order": {"agree": 4, "disagree": 0, "too_close_to_tell": 2}, "mean_difference": -0.32, "mean_absolute_difference_as_percent_of_the_mean_size": 22.1, "mean_absolute_difference_in_changes_between_members_as_percent_of_their_mean_size": 12.7}, "rev-vdW-DF2 against r²SCAN+rVV10": {"on_each_member's_sign": {"agree": 4, "disagree": 0}, "on_each_pair's_order": {"agree": 5, "disagree": 0, "too_close_to_tell": 1}, "mean_difference": -0.19, "mean_absolute_difference_as_percent_of_the_mean_size": 13.1, "mean_absolute_difference_in_changes_between_members_as_percent_of_their_mean_size": 5.5}, "RPBE against r²SCAN+rVV10": {"on_each_member's_sign": {"agree": 4, "disagree": 0}, "on_each_pair's_order": {"agree": 4, "disagree": 0, "too_close_to_tell": 2}, "mean_difference": -0.823, "mean_absolute_difference_as_percent_of_the_mean_size": 56.7, "mean_absolute_difference_in_changes_between_members_as_percent_of_their_mean_size": 6.4}}}]}